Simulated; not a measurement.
{"formula": "Ti3Rh3Ge2Si", "space_group": "P-62m", "property": "relaxed structure and formation energy", "method": {"name": "r²SCAN", "program": "dft", "known_error": "On alloys and other crystals with few anions or none in our tests, it missed measured formation enthalpies by 0.05 eV per atom and volumes by 1.5% on average. Its competing phases and elements may have used any of our builds. Put on one zero, their energies agreed within 0.13 meV per atom in nine of ten, but about one magnetic run in fifty ended in another state."}, "notes": ["A learned potential took the relaxation's first steps, and DFT finished it. No distortion of lower symmetry was looked for, except any that an order of spins or orbitals brings, so the crystal may be unstable against one.", "The hull is built from a list of measured and predicted phases of these elements, in the same method. Most of those were relaxed by a learned potential and then loosely by DFT, which in a few left the potential's cell as it was.", "In our tests the cohesive energies of 22 transition metals missed by 0.4 eV per atom on average, and a compound carries its elements' errors in proportion.", "The states at the Fermi level are averaged over about 0.1 eV.", "Our list of phases has no other structure of this formula, so none was compared."], "values": {"formation_energy_eV_per_atom": -0.893, "energy_above_hull_meV_per_atom": 5, "cohesive_energy_eV_per_atom": 5.65, "band_gap_eV": 0.0, "states_at_fermi_level_per_eV_per_atom": 1.0, "unenhanced_sommerfeld_coefficient_mJ_per_K2_per_mol_of_atoms": 2.37, "density_g_per_cm3": 7.83, "volume_Å3_per_atom": 14.74, "magnetic_order": "none", "dimensions_of_bonding": 3, "is_polar": false, "nearest_neighbours_Å": {"Rh–Si": 2.44, "Rh–Ge": 2.47, "Ti–Ge": 2.68}, "neighbours": {"Ti": "4 Ge at 2.68 Å, 1 Si at 2.70 Å, 6 Rh (2 at 2.84 and 4 at 2.99 Å) and 4 Ti at 3.33 Å", "Rh": "2 Si at 2.44 Å, 2 Ge at 2.47 Å, 2 Rh at 2.73 Å and 6 Ti (2 at 2.84 and 4 at 2.99 Å)", "Ge": "3 Rh at 2.47 Å and 6 Ti at 2.68 Å", "Si": "6 Rh at 2.44 Å and 3 Ti at 2.70 Å"}, "shortest_distances_of_other_pairs_Å": {"Ge–Ge": 3.7, "Si–Si": 3.72}, "lowest_mixture_of_other_formulas": [{"formula": "TiRhGe", "space_group": "Ima2", "share_of_atoms": 0.667, "formation_energy_eV_per_atom": -0.833, "structure_is_from": "the Materials Project"}, {"formula": "TiRhSi", "space_group": "Pnma", "share_of_atoms": 0.333, "formation_energy_eV_per_atom": -1.026, "structure_is_from": "the Materials Project"}], "energy_above_that_mixture_meV_per_atom": 5}, "structure": {"cell": {"a": 6.415, "c": 3.723}, "sites": [["Ti", "3f", 0.4202, 0, 0], ["Rh", "3g", 0.7541, 0, 0.5], ["Ge", "2d", "1/3", "2/3", 0.5], ["Si", "1a", 0, 0, 0]], "relaxed_in": "r²SCAN", "before_relaxation": {"source": "a guess, made by putting other elements into another crystal's structure, and relaxing or resizing it with learned potentials", "space_group": "P-62m", "cell": {"a": 6.473, "c": 3.649}, "sites": [["Ti", "3f", 0.4148, 0, 0], ["Rh", "3g", 0.7542, 0, 0.5], ["Ge", "2d", "1/3", "2/3", 0.5], ["Si", "1a", 0, 0, 0]]}}, "notes_on_the_results": {"notes": ["The formation energy is relative to ω-Ti (lower in r²SCAN than its usual form), fcc Rh, diamond Ge and diamond Si.", "The relaxed crystal is itself among the listed phases, one built by analogy with a form of Ti₃Mn₃Ge₂Si.", "No lower state came from starting with parallel or opposed spins. The first, coarse run had moments, which died in the relaxation."]}, "run_times": {"relaxation_and_ground_state": ["The learned potential PET-MAD, first guess at the structure, which DFT may not use (9 atoms): 18 s on 4 vCPUs (Intel Xeon).", "r²SCAN single point, 11 runs: from 12 s (9 atoms, 112 k-points, spin-polarised) to 41 s (9 atoms, 360 k-points, spin-polarised, light settings) on 4 vCPUs (AMD EPYC), summing to 4.8 min.", "r²SCAN single point, 5 runs (18 atoms, 180 k-points, spin-polarised, light settings): 15 to 22 s each on 16 vCPUs (AMD EPYC), summing to 91 s.", "r²SCAN relaxation, 3 runs (9 atoms): from 9 s (832 k-points, 4 steps) to 35 s (360 k-points, spin-polarised, 12 steps) on 16 vCPUs (AMD EPYC), summing to 74 s.", "r²SCAN single point with band energies (9 atoms, 396 k-points, bands at 148 k-points): 28 s on 4 vCPUs (AMD EPYC).", "Together these used 66 vCPU-minutes."]}}